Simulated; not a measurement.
{"series": "A radical breaks one of a surface atom's bonds (the etchant: H; the surface: Ge(110), with one F on each top Ge atom; the site: 1; the atom's end groups: F₂; the atom's bonds to the solid: 2; the atom that the radical attacks: the reacting one; the earlier steps: 1 × F₂; the kind of bond: one to the solid)", "what_changes": "the bond", "about": "These values are gathered from the members' own records, and the series may have further members that aren't given here. A pair of members is compared in the methods that have both. The methods disagree on it if two put it in opposite orders, each by more than any stated margin, and it's otherwise too close to tell if one is within that margin. Signs are counted likewise. A percentage is null where the mean size is within the margin. Agreement between methods doesn't show that they're right.", "quantities": [{"quantity": "the reaction energy, in eV", "methods_and_checks": [{"for": ["to *Ge (a back bond)"], "about": "Plane-wave PAW DFT on slabs in the DFT code, with no zero-point terms. A learned potential proposed the structures, r²SCAN+rVV10 converged them, and any other method is a single point on those. For five abstractions of H from silanes and germane by H or Br atoms in the gas, whose measured activation energies are 0.03 to 0.22 eV, r²SCAN+rVV10 and HSE06-D3(BJ) gave no barrier, and CCSD(T) on r²SCAN+rVV10's paths was 67% too low, so all missed our mark. The highest step of one atom's removal didn't predict the measured activation energies of eight whole etches of Si and SiO₂, and missed our mark. Three of those, all by halogens or their atoms, had a stage for which no path to a stable product was found, and the other five were off by 0.8 eV on average (about 80%). RPBE has no dispersion term, so can put a state that dispersion binds, as it does a large adsorbed molecule, far too high. The methods' agreement is therefore also counted without it."}, {"for": ["to *GeF (a chain bond)"], "about": "Plane-wave PAW DFT on slabs in the DFT code, with no zero-point terms. A learned potential proposed the structures, r²SCAN+rVV10 converged them, and any other method is a single point on those. For five abstractions of H from silanes and germane by H or Br atoms in the gas, whose measured activation energies are 0.03 to 0.22 eV, r²SCAN+rVV10 and HSE06-D3(BJ) gave no barrier, and CCSD(T) on r²SCAN+rVV10's paths was 67% too low, so all missed our mark. The highest step of one atom's removal didn't predict the measured activation energies of eight whole etches of Si and SiO₂, and missed our mark. Three of those, all by halogens or their atoms, had a stage for which no path to a stable product was found, and the other five were off by 0.8 eV on average (about 80%). RPBE has no dispersion term, so can put a state that dispersion binds, as it does a large adsorbed molecule, far too high. The methods' agreement is therefore also counted without it. A value “on a cluster” is a hybrid's on the slab, corrected to the named method on a cluster that is cut from it, and so isn't independent of that hybrid's."}], "members": [{"member": "to *Ge (a back bond)", "note": "Its own record lists a doubt. A search for the etchant's first reaction there has a record of its own. Earlier steps pressed their atoms into a tight place, and the value includes the relief of any strain there.", "r²SCAN+rVV10": -1.95, "HSE06-D3(BJ)": -1.98, "rev-vdW-DF2": -2.26, "RPBE": -2.45}, {"member": "to *GeF (a chain bond)", "note": "Its own record lists a doubt. Earlier steps pressed their atoms into a tight place, and the value includes the relief of any strain there. It's to the lowest product found. The path's own is -1.54 eV in r²SCAN+rVV10.", "r²SCAN+rVV10": -1.61, "HSE06-D3(BJ)": -1.49, "rev-vdW-DF2": -1.76, "RPBE": -1.31}], "agreement": {"margin": 0.03, "all methods but RPBE": {"on_each_member's_sign": {"agree": 2, "disagree": 0}, "on_each_pair's_order": {"agree": 1, "disagree": 0}}, "all methods": {"on_each_member's_sign": {"agree": 2, "disagree": 0}, "on_each_pair's_order": {"agree": 1, "disagree": 0}}, "HSE06-D3(BJ) against r²SCAN+rVV10": {"on_each_member's_sign": {"agree": 2, "disagree": 0}, "on_each_pair's_order": {"agree": 1, "disagree": 0}, "mean_difference": 0.045, "mean_absolute_difference_as_percent_of_the_mean_size": 4.2, "mean_absolute_difference_in_changes_between_members_as_percent_of_their_mean_size": 44.1}, "rev-vdW-DF2 against r²SCAN+rVV10": {"on_each_member's_sign": {"agree": 2, "disagree": 0}, "on_each_pair's_order": {"agree": 1, "disagree": 0}, "mean_difference": -0.23, "mean_absolute_difference_as_percent_of_the_mean_size": 12.9, "mean_absolute_difference_in_changes_between_members_as_percent_of_their_mean_size": 47.1}, "RPBE against r²SCAN+rVV10": {"on_each_member's_sign": {"agree": 2, "disagree": 0}, "on_each_pair's_order": {"agree": 1, "disagree": 0}, "mean_difference": -0.1, "mean_absolute_difference_as_percent_of_the_mean_size": 22.5, "mean_absolute_difference_in_changes_between_members_as_percent_of_their_mean_size": 235.3}}}]}